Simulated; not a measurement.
{"formula": "Sr5InAl5", "space_group": "P-6m2", "property": "orbital make-up of the electronic states", "method": {"name": "r²SCAN, with Löwdin's projections of the states", "program": "our DFT code", "known_error": "In our tests on 61 crystals, our DFT code and VASP agreed within 0.05 eV on a centre and 1 point on a share nine times in ten, but another choice of orbitals often changes a share by 10 to 60% of itself, and typically moves a centre by 0.1 eV, or by 0.3 for an early metal's d and 0.7 for a metal's p."}, "notes": ["Our DFT code projects the states on free atoms' orbitals, made orthogonal by Löwdin's method, and our own script averages over energy, so counts and shares are approximate.", "A shell's centre is the mean energy of the middle 80% of its filled states, over all its element's atoms, and its marks are the means around their 10% and 90% points. Its count includes its share of the bonds, so a formally empty shell has one too.", "Energies are from the Fermi level, and states are counted down to −17 eV. A shell may have gaps between its marks, so its centre is a mean and needn't be a level. Weight in a distant band can pull a mark far out, and the centre too.", "Densities of states are of both spins, and are converged to about 5%, except beside narrow peaks and in dips. Those at the Fermi level are averaged over about 0.1 eV, so beside a steep edge they take in its tail.", "The rest of the states lies in shells that aren't named, such as most elements' outer s, or in no orbital, as between the atoms. Most metals' empty p shells aren't projected on, so their neighbours' counts and shares take in part of that weight.", "The empty d shell of Sr is projected on for the shares, and not for the counts.", "The d shell of Sr is wide enough to take in part of the neighbours' states, so its weight at the Fermi level can be too high.", "These states are calculated without spin–orbit coupling, which would split In 5p."], "structure": {"cell": {"a": 5.864, "c": 10.813}, "sites": [["Sr", "1a", 0, 0, 0], ["Sr", "2h", "1/3", "2/3", 0.3283], ["Sr", "2i", "2/3", "1/3", 0.1945], ["In", "1c", "1/3", "2/3", 0], ["Al", "2g", 0, 0, 0.3085], ["Al", "3k", 0.827, 0.173, 0.5]], "relaxed_in": "r²SCAN", "starting_structure": "a calculated one, made by putting other elements into a structure from the Materials Project or the Crystallography Open Database and relaxing it with the learned potential PET-OMat"}, "values": {"filled_shells": {"In 5s": {"electrons_per_atom": 1.6, "centre_eV": -4.88, "lower_mark_eV": -5.3, "upper_mark_eV": -3.5}, "In 5p": {"electrons_per_atom": 3.3, "centre_eV": -0.69, "lower_mark_eV": -1.7, "upper_mark_eV": -0.1}, "Al 3p": {"electrons_per_atom": 2.6, "centre_eV": -2.31, "lower_mark_eV": -6.0, "upper_mark_eV": -0.5}}, "states_at_the_fermi_level_per_eV_per_atom": 0.58, "mean_states_per_eV_per_atom_in_ranges_from_the_fermi_level": {"−1.5 to 0 eV": 0.66, "−0.3 to 0 eV": 0.67, "0 to 0.3 eV": 0.49, "0 to 1.5 eV": 0.47}, "shares_at_the_fermi_level_percent": {"Sr 4d": 39, "Al 3p": 27, "In 5p": 25, "the rest": 8}, "states_at_the_fermi_level_per_eV_per_atom_of_its_element": {"Sr 4d": 0.5, "In 5s": 0.011, "In 5p": 1.59, "Al 3p": 0.35}}, "ground_state": {"method": "r²SCAN", "program": "our DFT code", "energy_above_hull_meV_per_atom": 0, "magnetic_order": "none"}, "notes_on_the_results": {"notes": ["Within 1.5 eV of the Fermi level the density of states, per eV and atom and averaged over about 0.1 eV, is highest (0.99) at −1.30 eV. It stays above half of that from −1.63 to −0.93 eV, which reaches beyond those 1.5 eV. Within 1.5 eV of the Fermi level it is lowest (0.14) at +0.50 eV."]}, "run_times": {"this_property": ["Our DFT code, r²SCAN single point with density of states, 2 runs (11 atoms, 196 k-points, 1,014-point k-mesh for the density of states): 26 s each on 16 vCPUs (AMD EPYC).", "Of these, the runs added for the analysis of the shells (methods run: r²SCAN) used 6.9 vCPU-minutes.", "Of these, the runs added for the analysis of the Fermi level (methods run: r²SCAN) used 6.9 vCPU-minutes.", "A calculation may also rest on runs that weren't added for it."]}}